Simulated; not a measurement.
{"formula": "K2ReH9", "space_group": "P-62m", "property": "relaxed structure and ground state", "method": {"name": "BEEF-vdW", "program": "VASP 6.6.1", "in_general": "The crystal is relaxed with density functional theory in VASP, a plane-wave PAW code, using BEEF-vdW, a nonlocal van der Waals functional that was trained on molecules, solids and surfaces, with spin. DFT starts from a learned potential's guess (PET-MAD or PET-OMat) where that lies near the starting structure, and from the starting structure too where the guess goes far. A few collinear magnetic orders are tried wherever a moment survives, and the relaxation keeps the starting symmetry unless such an order lowers it. All this is at 0 K, for perfectly ordered crystals, without zero-point energy, spin–orbit coupling or a Hubbard U. VASP gives the energies, forces and stresses, and our own optimiser moves the atoms and the cell, with the stress corrected for the finite cutoff."}, "structure": {"cell": {"a": 9.661, "c": 5.625}, "sites": [["K", "3f", 0.4083, 0, 0], ["K", "3g", 0.7378, 0, 0.5], ["Re", "1a", 0, 0, 0], ["Re", "2d", "1/3", "2/3", 0.5], ["H", "3f", 0.8256, 0, 0], ["H", "6i", 0.1262, 0, 0.2135], ["H", "6k", 0.1464, 0.5094, 0.5], ["H", "12l", 0.2217, 0.6883, 0.281]], "relaxed_in": "BEEF-vdW", "starting_structure": "a measured one from the Crystallography Open Database", "before_relaxation": {"space_group": "P-62m", "cell": {"a": 9.599, "c": 5.549}, "sites": [["K", "3f", 0.4124, 0, 0], ["K", "3g", 0.7373, 0, 0.5], ["Re", "1a", 0, 0, 0], ["Re", "2d", "1/3", "2/3", 0.5], ["H", "3f", 0.825, 0, 0], ["H", "6i", 0.1288, 0, 0.2077], ["H", "6k", 0.1442, 0.5127, 0.5], ["H", "12l", 0.2238, 0.6916, 0.2805]]}}, "values": {"volume_Å3_per_atom": 12.63, "density_g_per_cm3": 3.0, "formation_energy_eV_per_atom": -0.202, "band_gap_eV": 5.3, "least_direct_gap_eV": 5.35, "magnetic_order": "none"}, "measured": ["Measured at an unlisted temperature: a = 9.599 Å and c = 5.549 Å (Bronger et al., Zeitschrift für anorganische und allgemeine Chemie 625, 1143, 1999; COD 1520899). The relaxed volume is 2.7% larger. In the measured cell, the relaxed fractional coordinates put every atom within 0.05 Å of its measured place."], "notes_on_the_results": {"notes": ["Relaxed K₂ReH₉: space group P-62m, 36 atoms in the primitive cell, 12.63 Å³ per atom, 3.00 g/cm³", "Neighbours: K1 has 14 H at 2.93 to 3.08 Å. K2 has 14 H at 2.71 to 3.16 Å. Re1 and Re2 have 9 H at 1.68 to 1.72 Å [ReH₉ tricapped trigonal prism]. H1 has 1 Re at 1.68 Å and 2 K at 2.94 Å. H2 and H4 have 1 Re at 1.71 to 1.72 Å and 3 K at 2.71 to 3.06 Å. H3 has 1 Re at 1.68 Å and 4 K (2 at 3.08, 1 at 3.10 and 1 at 3.16 Å). The shortest K–Re distance is 3.61 Å.", "Formation energy: −0.202 eV per atom, from bcc K (space group Im-3m), hcp Re (space group P6_3/mmc) and H₂ molecules.", "Magnetism: no moments survive from a start with parallel spins.", "Band gap (BEEF-vdW): 5.30 eV, indirect, from L to Γ. The least direct gap is 5.35 eV, at H."]}, "run_times": {"this_calculation": ["The learned potential PET-MAD, first guess at the structure, which DFT may not use (36 atoms): 11 s on 4 vCPUs (AMD EPYC).", "VASP, BEEF-vdW single point, 2 runs (36 atoms): 4.3 min (54 k-points) and 8.4 min (16 k-points, spin-polarised, light settings) on 32 vCPUs (AMD EPYC).", "The learned potential PET-OMat, finite-difference Hessian to precondition DFT's relaxation (36 atoms): 10 s on 4 vCPUs (AMD EPYC).", "VASP, BEEF-vdW relaxation (36 atoms, 16 k-points, 3 steps): 7.2 min on 32 vCPUs (AMD EPYC).", "VASP, BEEF-vdW single point with band energies (36 atoms, 36 k-points, bands at 74 k-points): 4.7 min on 32 vCPUs (AMD EPYC).", "Together these used 13 vCPU-hours."]}}